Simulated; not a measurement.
{"formula": "NaBaFe2F9", "space_group": "P2_1/c", "property": "altermagnetism and spin splitting", "method": {"name": "r²SCAN+U (U = 2.5 eV on Fe)", "program": "dft", "known_error": "Its classing of a given order agreed with a second analysis for all 137 antiferromagnets in our tests, and r²SCAN overstated the largest splitting by 40% in the one metal that we set against photoemission (Yang et al., arXiv:2405.12575)."}, "notes": ["These values belong to the calculated collinear order, which may well not be the real one, and another order would have others.", "The remaining notes are on the crystal's structure and ground state.", "In our tests on five chlorides and bromides, the gap in r²SCAN with a U was up to 1.5 eV too narrow. We have tested no fluoride, whose gap may be several eV too narrow.", "r²SCAN+U can choose the wrong magnetic order, or give one to a crystal that really has none."], "caution": "Some of these results are doubtful; see the notes after them.", "structure": {"cell": {"a": 5.458, "b": 17.478, "c": 8.951, "beta": 125.17}, "sites": [["Na", "4e", 0.0302, 0.0383, 0.2946], ["Ba", "4e", 0.1559, 0.7138, 0.9358], ["Fe", "4e", 0.3132, 0.1236, 0.0915], ["Fe", "4e", 0.49, 0.5811, 0.7329], ["F", "4e", 0.0867, 0.5764, 0.4984], ["F", "4e", 0.1123, 0.0825, 0.5525], ["F", "4e", 0.1147, 0.208, 0.9322], ["F", "4e", 0.2859, 0.1644, 0.2783], ["F", "4e", 0.2988, 0.6652, 0.2988], ["F", "4e", 0.3249, 0.0683, 0.9042], ["F", "4e", 0.3118, 0.5792, 0.8609], ["F", "4e", 0.4915, 0.1889, 0.7805], ["F", "4e", 0.4979, 0.0314, 0.2414]], "relaxed_in": "r²SCAN+U (U = 2.5 eV on Fe)", "starting_structure": "a measured one from the Crystallography Open Database"}, "values": {"is_altermagnet": true, "largest_spin_moment_within_a_sphere_μB": 4.03, "wave_type": "d", "mean_splitting_in_the_top_1_eV_of_filled_states_eV": 0.002, "mean_splitting_in_the_bottom_1_eV_of_empty_states_eV": 0.0, "largest_splitting_in_those_filled_states_eV": 0.023, "is_clearly_below_other_sorts_of_order": false, "best_other_order_less_best_altermagnet_meV_per_magnetic_atom": 0.1}, "ground_state": {"method": "r²SCAN+U", "program": "dft", "energy_above_hull_meV_per_atom": 0, "magnetic_order": "antiferromagnetic"}, "notes_on_the_results": {"notes": ["In the calculated order, spins are opposed in all of the Fe1–Fe2 pairs at 3.68 Å and in all at 3.71 Å. An element's sites are numbered as they come in the structure. The real crystal's pattern can be another.", "It is an altermagnet, of d-wave type. No translation or inversion takes one spin's atoms to the other's, but a twofold screw rotation does. So the two spins' bands are split, with a sign that changes across two surfaces through Γ. Of the orders that were searched, the best that isn't an altermagnet lies within 0.5 meV per Fe of it, which is too close to rank. That compares the best order of each sort on the structure and k-points of the search's rougher runs, and so leaves out what each gains by relaxing. The two oppose about the same shares of the near pairs of spins, so a list of orders by those shares may show them as one. An order that alternates from cell to cell is no altermagnet. For each of the 7 distinct ways to double the cell, the one that is most like this order was also run, with no atom moved from this order's own relaxed structure. The lowest of those, which alternates across the (010) planes, lies within 0.5 meV per Fe of it, which is too close to rank. The energy that is given for the best other order counts the lowest of the doubled cells too.", "The splittings leave out spin–orbit coupling, and are between each band and the same band of the other spin at its k-point. A mean splitting is over a mesh of 251 k-points that is skewed to keep off the planes where symmetry allows no splitting. The largest splitting found in the top 1 eV of the filled states is 0.023 eV, between −1.01 and −0.99 eV from the valence top, at a point near k = (0.47, 0.27, −0.61). Bands are paired in order of energy, which understates a splitting where they cross. Here k is in the reciprocal axes of the conventional cell."]}, "run_times": {"this_property": ["r²SCAN+U single point with band energies (52 atoms, 72 k-points, bands at 125 k-points, spin-polarised): 5.0 min on 16 vCPUs (AMD EPYC).", "r²SCAN+U single point, 8 runs (spin-polarised): from 58 s (52 atoms, 48 k-points) to 2.6 min (104 atoms, 24 k-points) on 16 vCPUs, summing to 13 min.", "Together these used 4.8 vCPU-hours."]}}